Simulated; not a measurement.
{"fragment": "Ru(CO)4", "formula": "RuC4O4", "covered_by": "H*, 4 in the cell, or 3.9 a nm²", "face": "Ru(0001)", "about": "Part of a network of reactions for the thermal atomic layer deposition of Ru on itself. The slab was cut from the crystal at rev-vdW-DF2's lattice (a = 2.711, c = 4.276 Å), and is 6.4 Å thick, with its lowest 50% of atoms held. In rev-vdW-DF2's tests of this slab with Cl, CO and an adatom, a finer k-mesh than the energies' moved an energy of adsorption by up to 0.01 eV (0.5%), a wider cell (where the site was the same) by 0.01 eV (0.6%), and more held layers by 0.07 eV (3.3%), where the percentages are of those energies' mean size.", "method": "Plane-wave PAW DFT in our DFT code. rev-vdW-DF2 made the structures and vibrations, from starts that learned potentials proposed, and r²SCAN+rVV10, optB88-vdW and RPBE are single points on those structures. optB88-vdW is close kin to rev-vdW-DF2, so their agreement shows little. RPBE has no dispersion, so it binds large fragments too weakly, to the slab and to each other. A star marks what is adsorbed. Energies are electronic, with no zero-point energy unless they say so. PET-MAD ran with D3 dispersion. The slab is Ru64, with its lowest 32 atoms held, in a cell of 1.02 nm² by 25 Å, with a dipole correction. Its k-mesh is 2×2 shifted for structures and 3×3 shifted for energies, which are extrapolated from a Gaussian smearing of 0.2 eV. Each energy had a search for lower electronic states. rev-vdW-DF2's also tested for a magnet, and the other methods have spin only where it found one. In a bond or a structure the slab's atoms are marked (s) and the layer's (l), and z is from the slab's highest atom under the layer alone. Atoms count as bonded within 1.22 times the sum of their covalent radii plus 0.1 Å, and hollows of different stacking aren't told apart. Wavenumbers are with the slab held still, so by the reduced mass the stretch of a bond to one of its atoms is too low, by up to about half where that atom is much the lighter. The layer is held still too, so the stretch of a heavy atom's bond to one of its light atoms can be several times too low. The layer's copies are spectators, and whatever the equation names is added to them. Every structure has that same count, which stay whole on the slab but are arranged anew, and its energy is taken against the layer alone, as its own search arranged it, which needn't be the lowest way. What is added can squeeze the spectators into the rest of a small cell, which can cost more than on a wide face at this coverage. Only a metal atom that is added, bare or in a complex, may bond to spectators, and not if one of its ligands is their like. Any other bond to one counts as another species, and so as another step. Whether such a layer would form, or last at a process's temperature, isn't tested here.", "the_layer_alone_in_rev-vdW-DF2": {"copies_by_their_bonds": {"H to 3 Ru": 4}}, "known_errors": ["Against 9 binding energies of H, O and small molecules on Ru, Rh and Ir, derived from measurements, the mean absolute error was 0.33 eV (29% of the mean size) in rev-vdW-DF2, 0.49 (43%) in r²SCAN+rVV10, 0.33 (29%) in optB88-vdW and 0.29 (25%) in RPBE. In rev-vdW-DF2, all of them were too strong. RPBE's error is mostly that of NH₃ and two alkanes, which it binds too weakly or not at all. In rev-vdW-DF2, 7 differences between them of over 0.2 eV (0.61 on average) were 25% off, and 100% had the right sign. So rev-vdW-DF2 missed our pass mark (0.2 eV and 25%, with differences under 50% off and 85% right in sign). Trends between faces are barely tested. No measured case had a halogen, a precursor or a large ligand, or was on Mo or a compound.", "In all 26 whole reactions that were checked against tabulated enthalpies (of metal halides, carbonyls and RuO₄), all four methods put the way from the gaseous precursor to the film too far uphill, by a mean 1.6 to 1.9 eV a molecule (47% to 57% of the mean size). Their spread doesn't show this error, and how it's shared among the steps is unknown.", "That check is of clean faces. Among spectators only two values were checked, water's binding among O on Ru and CO's barrier to burning among O on Rh (with 0.44 of a layer, against the measured 0.5), and the mean absolute error was 0.18 eV (20% of the mean size) in rev-vdW-DF2, 0.33 (37%) in r²SCAN+rVV10, 0.18 (21%) in optB88-vdW and 0.27 (30%) in RPBE. These are too few for a pass.", "A lower arrangement may exist. A fragment that is no step's reactant has seldom had such a start.", "Of 161 random states and tops on covered faces, a search twice as long from another seed found one lower by over 0.1 eV for 29 (18%), by 1.12 eV at most, and only a higher one for 25. It found one for 1 of the 2 that had none.", "In 14 random cases with no spin in the narrower cells, VASP's r²SCAN+rVV10 gave the saddles' heights over their two ends within 0.008 eV of this program's on average (1.0% of their mean size), and 0.04 eV at worst."], "search": "The learned potential PET-MAD relaxed 56 starts, and then 32 changes to the lowest. The starts brought the free molecule down onto the layer or into a hole in it, or took its poses from the clean face, so a lower form may lie behind a barrier. Some were set aside, as it broke up (2 starts). Another learned potential relaxed the lowest again. DFT relaxed 5 of the proposed structures.", "reaction": "Ru(CO)4(g) → Ru(CO)4*", "its_energy_eV": {"covered": {"rev-vdW-DF2": -4.12, "r²SCAN+rVV10": -4.73, "optB88-vdW": -3.84, "RPBE": -1.95, "range": "2.78 eV, 76% of their mean size (0.89 eV without RPBE)", "signs": "agree"}, "clean": {"rev-vdW-DF2": -4.19, "r²SCAN+rVV10": -4.85, "optB88-vdW": -3.91, "RPBE": -2.11}}, "rise_from_the_clean_face_eV": {"rev-vdW-DF2": 0.07, "r²SCAN+rVV10": 0.12, "optB88-vdW": 0.06, "RPBE": 0.17, "range": "0.11 eV, 105% of their mean size (0.06 eV without RPBE)", "signs": "agree"}, "entrance": "PET-MAD pressed the molecule through the layer onto the slab and lifted it off in several ways, and DFT relaxed only the highest point of the lowest one or two, with the height of its centre held and springs that keep its bonds from stretching far, which can raise it. A point whose layer then moved by over 0.8 Å is passed over, so the easiest way in may be lower. It lay 4.0 Å from the slab, and at -0.52 eV against the free molecule in rev-vdW-DF2. So no clear barrier over the gas was seen, but the potential may hide one further in. In rev-vdW-DF2 it takes 0.8 eV/Å to hold it there, so it's on a steep slope, and the top lies elsewhere.", "in_rev-vdW-DF2": {"bonded": "Ru to 3 Ru; C to 3 Ru (×3); O to 1 Ru (×2)", "bonded_on_the_clean_face": "Ru to 3 Ru; C to 2 Ru (×2); O to 1 Ru (×2); C to 3 Ru", "bonds_to_the_slab_Å": {"Ru1–Ru(s)": [2.63, 2.65, 2.98], "C4–Ru(s)": [2.17, 2.18, 2.51], "O5–Ru(s)": [2.2], "C6–Ru(s)": [2.09, 2.09, 2.11], "C8–Ru(s)": [2.12, 2.46, 2.51], "O9–Ru(s)": [2.23]}, "own_bonds_Å": {"Ru1–C2": 1.91, "C2–O3": 1.15, "Ru1–C4": 2.01, "C4–O5": 1.25, "Ru1–O7": 2.32, "C6–O7": 1.24, "Ru1–C8": 1.96, "C8–O9": 1.24}, "bader_charge_e": -1.27, "bader_charges_e": {"Ru1": 0.69, "C2": 0.95, "O3": -1.09, "C4": 0.42, "O5": -1.05, "C6": 0.46, "O7": -1.07, "C8": 0.51, "O9": -1.08}, "work_function_eV": {"the_layer_alone": 5.3, "with_it": 5.86}, "wavenumbers_cm-1": "50 55 75 123 145 157 160 163 232 259 267 284 291 323 367 378 383 390 407 443 462 508 526 1369 1448 1458 2009", "to_the_nearest_spectators_Å": ["C6–H(l) 3.18", "C6–H(l) 3.21", "O9–H(l) 3.45"], "structure_Å": "Ru1 0.00 0.00 2.18; C2 -0.17 0.54 4.01; O3 -0.29 0.92 5.09; C4 0.78 1.77 1.64; O5 0.86 2.94 2.09; C6 0.83 -2.49 1.42; O7 0.67 -2.18 2.61; C8 -1.89 0.27 1.77; O9 -2.87 0.93 2.16; Ru(s) -1.85 -0.99 0.07; Ru(s) 0.88 -1.04 -0.07; Ru(s) -0.52 1.32 -0.05; Ru(s) 0.85 3.68 0.02; Ru(s) 2.17 1.27 0.05; Ru(s) -0.54 -3.36 0.07; Ru(s) 2.18 -3.37 0.09; Ru(s) -3.24 1.33 0.00; H(l) 3.53 -4.14 1.11; H(l) -1.91 -4.13 1.10; H(l) -5.92 -0.25 1.08"}, "doubts": ["Some of these results are doubtful; see the notes after them."], "notes_on_the_results": {"doubts": ["Ru(CO)4* has a ligand that touches its Ru only by another atom than the usual C, which is 2.73 Å away.", "In rev-vdW-DF2 1 of 5 starts of Ru(CO)4* didn't stay as they were. The lowest of those became Ru(CO)3* + CO*, 0.19 eV above the given state, which may be short-lived.", "Ru(CO)4* on the clean face has a ligand that touches its Ru only by another atom than the usual C, which is 2.64 Å away.", "In rev-vdW-DF2 1 of 5 starts of Ru(CO)4* on the clean face didn't stay as they were. The lowest of those became Ru(CO)3* + CO*, 0.22 eV above the given state, which may be short-lived.", "On PET-MAD 18 of 112 starts of Ru(CO)4* on the clean face broke up, so it may split as it lands. Its state is only the lowest that stayed whole."]}, "run_times": ["a search for a fragment's layers with the learned potential PET-MAD (88 atoms): 776 s on 16 vCPUs (AMD EPYC).", "anneals by molecular dynamics, and relaxations with a learned potential, and not DFT (68 atoms): 109 s on one shared H100.", "relaxations with a learned potential, and not DFT, 2 runs (68 to 77 atoms): 1 to 3 s each on one shared H100.", "rev-vdW-DF2 relaxation of a slab in our DFT code, 10 runs (68 to 77 atoms): 25 to 3,262 s each on 16 vCPUs (AMD EPYC, Intel Xeon).", "rev-vdW-DF2 single point on a slab in our DFT code, with a search for lower electronic states, 6 runs (68 to 77 atoms): 20 to 526 s each on 16 vCPUs (AMD EPYC, Intel Xeon).", "a search for a fragment's poses with the learned potential PET-MAD (73 atoms): 1,491 s on 16 vCPUs (AMD EPYC).", "a search for a fragment's poses among spectators with the learned potential PET-MAD (77 atoms): 1,497 s on 16 vCPUs (Intel Xeon).", "r²SCAN+rVV10 single point on a slab in our DFT code, with a search for lower electronic states, 4 runs (68 to 77 atoms): 109 to 607 s each on 16 vCPUs (AMD EPYC, Intel Xeon).", "optB88-vdW single point on a slab in our DFT code, with a search for lower electronic states, 4 runs (68 to 77 atoms): 31 to 89 s each on 16 vCPUs (AMD EPYC, Intel Xeon).", "RPBE single point on a slab in our DFT code, with a search for lower electronic states, 4 runs (68 to 77 atoms): 26 to 213 s each on 16 vCPUs (AMD EPYC, Intel Xeon).", "rev-vdW-DF2 force constants of an adsorbate by finite differences in our DFT code, 2 runs (77 atoms): 500 to 576 s each on 16 vCPUs (AMD EPYC, Intel Xeon).", "rev-vdW-DF2 relaxation with a molecule's height held in our DFT code, with the learned potential PET-MAD choosing the steps (77 atoms): 152 s on 16 vCPUs (Intel Xeon)."]}